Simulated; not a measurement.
{"formula": "Zr3O", "space_group": "R-3c", "property": "shifts of the vibrations at Γ with pressure", "method": {"name": "harmonic modes at Γ, from force constants by perturbation theory in r²SCAN, in cells with 2% less and more volume, with the shape and atoms relaxed", "program": "The DFT code, with our own scripts for the modes and their slopes", "known_error": "In our only test on a metal, Sb, the slope was nearly twice the measured one, while in 14 insulators without moments, half of 62 measured slopes, all under 10 cm⁻¹ per GPa, were met within 0.4."}, "notes": ["A Grüneisen parameter is −d ln ν/d ln V, and a slope is that times the frequency over the bulk modulus, both at zero pressure and 0 K.", "In our tests, two codes' Grüneisen parameters differed by up to 0.15 for lines above 170 cm⁻¹, and mostly by up to 0.4 for those from 90 to 150, and none under 90 was compared. For a line near 90 cm⁻¹ that pressure softens fast, they were −5.9 and −4.4.", "The k-points can move a metal's low modes far: in our tests a denser mesh raised one by half in one metal, and made a large imaginary one real in another."], "caution": "Some of these results are doubtful; see the notes after them.", "structure": {"cell": {"a": 5.656, "c": 15.581}, "sites": [["Zr", "18e", 0.3419, 0, 0.25], ["O", "6b", 0, 0, 0]], "relaxed_in": "r²SCAN", "starting_structure": "a measured one from the Crystallography Open Database"}, "values": {"highest_mode_slope_cm-1_per_GPa": 5.6, "highest_mode_gruneisen_parameter": 1.79, "least_gruneisen_parameter_of_modes_from_50_cm-1": 0.7, "modes": [{"frequency_cm-1": 114, "symmetry": "Eg", "allowed_in": "Raman", "gruneisen_parameter": 0.7, "slope_cm-1_per_GPa": 0.6, "kinetic_energy_and_motion": "Zr 100%"}, {"frequency_cm-1": 128, "symmetry": "Eu", "allowed_in": "infrared", "gruneisen_parameter": 0.7, "slope_cm-1_per_GPa": 0.6, "kinetic_energy_and_motion": "Zr 100%"}, {"frequency_cm-1": 175, "symmetry": "Eg", "allowed_in": "Raman", "gruneisen_parameter": 1.98, "slope_cm-1_per_GPa": 2.5, "kinetic_energy_and_motion": "Zr 100%"}, {"frequency_cm-1": 190, "symmetry": "A1g", "allowed_in": "Raman", "gruneisen_parameter": 1.37, "slope_cm-1_per_GPa": 1.9, "kinetic_energy_and_motion": "Zr 100%"}, {"frequency_cm-1": 199, "symmetry": "Eg", "allowed_in": "Raman", "gruneisen_parameter": 1.46, "slope_cm-1_per_GPa": 2.1, "kinetic_energy_and_motion": "Zr 100%"}, {"frequency_cm-1": 215, "symmetry": "A2u", "allowed_in": "infrared", "gruneisen_parameter": 0.82, "slope_cm-1_per_GPa": 1.3, "kinetic_energy_and_motion": "Zr 97%"}, {"frequency_cm-1": 218, "symmetry": "Eu", "allowed_in": "infrared", "gruneisen_parameter": 1.03, "slope_cm-1_per_GPa": 1.6, "kinetic_energy_and_motion": "Zr 95%"}, {"frequency_cm-1": 407, "symmetry": "Eu", "allowed_in": "infrared", "gruneisen_parameter": 2.01, "slope_cm-1_per_GPa": 5.8, "kinetic_energy_and_motion": "O 93%; stretches Zr–O"}, {"frequency_cm-1": 425, "symmetry": "A2u", "allowed_in": "infrared", "gruneisen_parameter": 1.72, "slope_cm-1_per_GPa": 5.2, "kinetic_energy_and_motion": "O 91%; stretches Zr–O"}, {"frequency_cm-1": 438, "symmetry": "Eu", "allowed_in": "infrared", "gruneisen_parameter": 1.79, "slope_cm-1_per_GPa": 5.6, "kinetic_energy_and_motion": "O 96%; stretches Zr–O"}], "other_modes_as_cm-1_and_gruneisen_parameter": [[180, 2.17], [205, 1.29], [271, 1.3], [427, 1.7]], "bulk_modulus_GPa": 140, "percent_change_of_axes_for_1_percent_of_volume": {"a": 0.33, "c": 0.34}}, "ground_state": {"method": "r²SCAN", "program": "dft", "energy_above_hull_meV_per_atom": 0, "magnetic_order": "none"}, "notes_on_the_results": {"notes": ["If it's really a metal, free electrons largely hide the infrared lines.", "A separate calculation of its harmonic spectrum, by frozen waves, found no imaginary mode at its own wavevectors."]}, "run_times": {"this_property": ["r²SCAN relaxation in a fixed cell, 5 runs (8 atoms, 9×9×9 k-mesh): from 9 s (1 step) to 19 s (3 steps) on 16 vCPUs (AMD EPYC), summing to 69 s.", "r²SCAN DFPT Γ-point phonons with their ground state, 3 runs (8 atoms, 9×9×9 k-mesh): 4.0 to 6.1 min each on 16 vCPUs (AMD EPYC), summing to 15 min.", "Together these used 4.2 vCPU-hours."]}}